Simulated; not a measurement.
{"formula": "CrMnIr6", "space_group": "P-6m2", "property": "magnetic ground state among collinear orders", "method": {"name": "r²SCAN", "program": "dft", "known_error": "On metals of V to Ni other than oxides and halides in our tests, it told rightly whether a magnet has a net moment or is an antiferromagnet in 82 of 96, made strong magnets' net moments 14% too large on average, and gave moments to 13 of 22 that have no magnetic order. Its competing phases and elements may have used any of our builds. Put on one zero, their energies agreed within 0.13 meV per atom in nine of ten, but about one magnetic run in fifty ended in another state."}, "notes": ["The moments are spins alone, and a site's is that within a sphere whose radius is about 0.4 of its atom's shortest bond.", "A label such as Ir1 counts that element's sites, in the structure's order.", "The values with spin–orbit coupling rest on a further run, with no atom moved and the spins started along c. All the others leave it out.", "The polarisation is averaged over about 0.1 eV.", "Moments that are too large can reverse the polarisation's sign, as they do in iron.", "r²SCAN puts the magnetic metals Cr, Fe and Co too low in energy beside many of their compounds, so one that has been made can seem unstable, most of all where that element is among its competing phases.", "In our tests r²SCAN made most magnetic metals' net moments too large, a few by over half. A weak moment can be several times too large, and even a large one may not be real."], "caution": "Some of these results are doubtful; see the notes after them.", "values": {"magnetic_order": "ferrimagnetic", "kind_of_order_is_decided_in_this_method": true, "net_moment_μB_per_formula_unit": 0.71, "magnetisation_T": 0.075, "site_moments_μB": {"Cr": [1.95, 1.83], "Mn": [3.32, -3.39], "Ir1": [-0.1, -0.24], "Ir2": -0.21}, "spin_polarisation_at_fermi_level_percent": 24, "with_spin_orbit": {"sizes_of_spin_moments_μB": {"Cr": {"from": 1.86, "to": 2.0}, "Mn": 3.34, "Ir": {"from": 0.1, "to": 0.25}}, "net_spin_moment_μB_per_formula_unit": 0.71}, "without_it_on_the_same_k_points": {"sizes_of_spin_moments_μB": {"Cr": {"from": 1.85, "to": 1.96}, "Mn": 3.35, "Ir": {"from": 0.1, "to": 0.24}}, "net_spin_moment_μB_per_formula_unit": 0.68}, "list_of_orders": [{"order": "the ground state's order (spins opposed in half of the Cr–Mn pairs at 3.80 Å, none of the Cr–Cr pairs at 4.32 Å and none of the Mn–Mn pairs at 4.32 Å)", "energy_meV_per_magnetic_atom": -34}, {"order": "spins opposed in 1/3 of the Cr–Mn pairs at 3.80 Å, none of the Cr–Cr pairs at 4.32 Å and none of the Mn–Mn pairs at 4.32 Å", "energy_meV_per_magnetic_atom": -9.5}, {"order": "parallel spins", "energy_meV_per_magnetic_atom": 0}, {"order": "Cr opposed to Mn (spins opposed in all of the Cr–Mn pairs at 3.80 Å, none of the Cr–Cr pairs at 4.32 Å and none of the Mn–Mn pairs at 4.32 Å)", "energy_meV_per_magnetic_atom": 20}]}, "structure": {"cell": {"a": 5.429, "c": 4.32}, "sites": [["Cr", "1a", 0, 0, 0], ["Mn", "1d", "1/3", "2/3", 0.5], ["Ir", "3j", 0.4987, 0.5013, 0], ["Ir", "3k", 0.8352, 0.1648, 0.5]], "relaxed_in": "r²SCAN", "starting_structure": "a calculated one from the Open Quantum Materials Database"}, "ground_state": {"method": "r²SCAN", "program": "dft", "energy_above_hull_meV_per_atom": 46}, "notes_on_the_results": {"notes": ["By their coarse meshes of k-points, the list's energies can be several meV off.", "Spins are opposed in half of the Cr–Mn pairs at 3.81 Å and in none of the Cr–Cr pairs at 4.32 Å.", "This is the lowest state found from 15 collinear starts. The list's distances and energies, per Cr or Mn atom, are from rougher runs with fewer k-points, on the structure relaxed from parallel spins. With the two compared states relaxed and with the full k-points, this state lies 40 meV per Cr or Mn atom below parallel spins. The list leaves out further states, from +12.3 up."]}}